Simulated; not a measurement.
{"formula": "InCr3Se3", "space_group": "P6_3/m", "property": "electric field gradients and quadrupole couplings", "method": {"name": "r²SCAN", "program": "dft", "known_error": "In our tests on 74 crystals, none a known magnet or with a U, 83 quadrupole couplings lay typically 10% from the measured ones, but small ones can be far off, and in four salts with nearly degenerate d orbitals Fe's Mössbauer splittings were mostly 1.6 to 3 times too large."}, "notes": ["The gradients are for atoms at rest. Vzz is the tensor's principal value of largest size. A coupling is the size of eQVzz/h, for the isotope's tabulated quadrupole moment Q (Stone, IAEA, INDC(NDS)-0833, 2021).", "Spin–orbit coupling is left out, which can move the gradients at and beside In. In our tests it moved some heavy elements' by next to nothing, and Bi's in Bi₂Se₃ by over half.", "The remaining notes are on the crystal's structure and ground state.", "A non-collinear magnetic order, of which none was calculated, may be lower.", "r²SCAN can choose the wrong magnetic order, or give one to a crystal that really has none.", "r²SCAN puts the magnetic metals Cr, Fe and Co too low in energy beside many of their compounds, so this crystal's energy above the hull may be too high."], "caution": "The crystal's structure or ground state is in some doubt; see the notes after the results.", "structure": {"cell": {"a": 8.878, "c": 4.563}, "sites": [["In", "2c", "1/3", "2/3", 0.25], ["Cr", "6h", 0.0441, 0.2159, 0.25], ["Se", "6h", 0.3584, 0.2855, 0.25]], "relaxed_in": "r²SCAN", "starting_structure": "a guess, made by putting other elements into another crystal's structure, and relaxing or resizing it with learned potentials"}, "values": {"sites": {"In": {"Vzz_1e21_V_per_m2": 2.5, "asymmetry": 0.07, "Vzz_axis": "along c", "isotope": "115In", "quadrupole_coupling_size_MHz": 46.8, "highest_NQR_line_MHz": 7.79}, "Cr": {"Vzz_1e21_V_per_m2": -2.59, "asymmetry": 0.8, "isotope": "53Cr", "quadrupole_coupling_size_MHz": 9.38, "highest_NQR_line_MHz": 5.16}, "Se": {"Vzz_1e21_V_per_m2": -5.15, "asymmetry": 0.24}}}, "ground_state": {"method": "r²SCAN", "program": "dft", "energy_above_hull_meV_per_atom": 90, "magnetic_order": "antiferromagnetic"}, "notes_on_the_results": {"notes": ["By Löwdin's projections, In's p orbital along the axis of Vzz holds 0.29 electrons, and the two across it 0.35 each on average. These counts move charge from anions to cations, so they compare only between sites with like neighbours, and to about 0.03 electron. In our tests an imbalance of under 0.2 electron followed the gradient poorly.", "The gradients are those of the magnetic state, whose order, uneven filling of the orbitals or slight distortion can give a site a gradient or an asymmetry that the structure's symmetry forbids. Where it makes a site's atoms differ, the largest is given. Vzz runs from −5.15 to −4.92 at Se. An NQR line leaves out the hyperfine field of that order, which would split it.", "The remaining notes are on the crystal's structure and ground state.", "The crystal's relaxation moved far from the starting structure.", "In its magnetic order, a distortion strains the crystal by up to 0.2%, which is averaged out in the structure that is given.", "Without a U, the gap in r²SCAN of a compound with moments on an open d shell can be several times too narrow."]}, "run_times": {"this_property": ["r²SCAN single point with electric field gradients (28 atoms, 72 k-points, spin-polarised): 71 s on 16 vCPUs (Intel Xeon).", "r²SCAN single point (28 atoms, 72 k-points, spin-polarised): 56 s on 16 vCPUs (AMD EPYC).", "Together these used 34 vCPU-minutes."]}}